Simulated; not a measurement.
{"formula": "KCu4S3", "space_group": "P4/mmm", "property": "electron–phonon coupling and superconductivity", "method": {"name": "Harmonic phonons and their coupling to the electrons by linear response in r²SCAN, without spin–orbit coupling, and then the isotropic Eliashberg equations, with an assumed μ* of 0.13, the conventional value (arXiv:cond-mat/9604124), which we take at the phonons' root mean square energy", "program": "dft", "known_error": "In our tests on 39 superconductors it gave 0.3 to 5.5 times the measured transition temperature, and typically 1.3 times, on 20 its λ was typically 1.5 times the value inferred from experiment, and a few metals that hardly superconduct, or don't, got transitions of up to 12 K."}, "notes": ["The mesh of phonons stands for a supercell 12 Å wide. The electrons' smearing of 0.4 eV, with which the phonons were calculated, can hide a weak charge-density wave. For the sums over the Fermi surface, the phonons and their coupling were interpolated onto a much denser mesh.", "A transition temperature of zero means that none was found down to 0.1 K."], "caution": "Some of these results are doubtful; see the notes after them.", "values": {"electron_phonon_coupling_lambda": 0.27, "lambda_by_the_element_that_moves": {"K": 0.02, "Cu": 0.17, "S": 0.08}, "three_lowest_branches_share_of_lambda_percent": 36, "most_strongly_coupled_share_of_the_zone_that_gives_half_of_lambda_percent": 37, "superconducting_temperature_K": 0.0, "superconducting_temperature_at_other_mu_star_K": {"0.10": 0, "0.16": 0}, "superconducting_temperature_anisotropic_K": 0.0, "sommerfeld_coefficient_with_phonon_enhancement_mJ_per_K2_per_mol_of_formula_units": 10, "states_of_both_spins_at_fermi_level_per_eV_per_atom": 0.42, "plasma_energy_eV": 2.2, "root_mean_square_fermi_speed_1e6_m_per_s": 0.28, "coupling_weighted_logarithmic_mean_phonon_energy_meV": 11, "coupling_weighted_root_mean_square_phonon_energy_meV": 16, "lambda_times_mean_square_phonon_energy_meV2": 72, "phonon_energy_below_which_half_of_lambda_lies_meV": 10, "highest_phonon_energy_meV": 38}, "structure": {"cell": {"a": 3.849, "c": 9.335}, "sites": [["K", "1a", 0, 0, 0], ["Cu", "4i", 0, 0.5, 0.3402], ["S", "1b", 0, 0, 0.5], ["S", "2h", 0.5, 0.5, 0.2062]], "relaxed_in": "r²SCAN", "starting_structure": "a calculated one from the Materials Project"}, "measured": ["The measured resistivity is 120 μΩ cm, in the basal plane, at room temperature, by a four-probe measurement, on a single crystal (Sato, 1993).", "A measured resistivity includes scattering by defects, and in a magnet by spins."], "ground_state": {"method": "r²SCAN", "program": "dft", "energy_above_hull_meV_per_atom": 3, "magnetic_order": "none"}, "notes_on_the_results": {"notes": ["With an eighth of the points on the mesh for the Fermi surface, λ comes out within 1%. The full mesh's density of states is within 3% of the converged one. The phonons' own mesh wasn't refined. At q = (0.5, 0, 0), q = (0.5, 0, 0.5), q = (0.5, 0.5, 0) and q = (0.5, 0.5, 0.5) in the reciprocal axes of the cell that is given, where a distortion would double the primitive cell, the phonons are merely interpolated, so an instability there could be missed."]}, "run_times": {"this_property": ["r²SCAN single point, 2 runs (8 atoms): 6 s (72 k-points) and 14 s (648 k-points) on 4 vCPUs.", "r²SCAN relaxation (8 atoms, 256 k-points, 2 steps): 13 s on 4 vCPUs (Intel Xeon).", "r²SCAN DFPT electron–phonon coupling with its ground state, Boltzmann resistivity and Eliashberg equations (8 atoms, 486 k-points, 18-point q-mesh, 9,216-point fine k- and q-mesh): 32 min on 60 vCPUs (AMD EPYC).", "Together these used 32 vCPU-hours."]}}